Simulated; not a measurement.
{"layers_of": "CH3O", "formula": "CH3O", "series": "Only the coverage changes.", "face": "CoSi(100)", "about": "Part of a network of reactions for the thermal atomic layer deposition of CoSi on itself. The slab was cut from the crystal at rev-vdW-DF2's lattice (a = 4.419 Å), and is 7.5 Å thick, with its lowest 50% of atoms held and Co and Si outermost. In rev-vdW-DF2 it had the lowest surface energy, by only 1 to 3%, of 29 endings of 6 low-index faces that aren't polar, each in its smallest cell, at chemical potentials midway between those of the film's equilibria with its two neighbouring solids. In rev-vdW-DF2's tests of this slab with Cl, CO and an adatom, a finer k-mesh than the energies' moved an energy of adsorption by up to 0.008 eV (0.5%), a wider cell (where the site was the same) by 0.005 eV (0.3%), and more held layers by 0.01 eV (0.7%), where the percentages are of those energies' mean size. The clean slab has no moment in rev-vdW-DF2, but r²SCAN+rVV10 has a magnetic state that is 20 meV an atom lower, which isn't used.", "method": "Plane-wave PAW DFT in our DFT code. rev-vdW-DF2 made the structures and vibrations, from starts that learned potentials proposed, and r²SCAN+rVV10, optB88-vdW and RPBE are single points on those structures. optB88-vdW is close kin to rev-vdW-DF2, so their agreement shows little. RPBE has no dispersion, so it binds large fragments too weakly, to the slab and to each other. A star marks what is adsorbed. Energies are electronic, with no zero-point energy unless they say so. PET-MAD ran with D3 dispersion. The slab is Co48Si48, with its lowest 48 atoms held, in a cell of 1.17 nm² by 25 Å, with a dipole correction. Its k-mesh is 2×2 shifted for structures and 3×3 for energies, which are extrapolated from a Gaussian smearing of 0.2 eV. Each energy had a search for lower electronic states. rev-vdW-DF2's also tested for a magnet, and the other methods have spin only where it found one. Each layer is the lowest that was found with every copy whole and touching the slab, and with no atom of the slab over about 1.8 Å from its site. It has to repeat with the cell, so an order that doesn't fit is missed. Copies may not come within bonding distance, of about 1.25 single bonds, except by metal, Si or B atoms, or as bare P. Nothing here tests a layer against breaking up, or against a compound of the film.", "known_errors": ["Against 9 binding energies of H, O and small molecules on Ru, Rh and Ir, derived from measurements, the mean absolute error was 0.33 eV (29% of the mean size) in rev-vdW-DF2, 0.49 (43%) in r²SCAN+rVV10, 0.33 (29%) in optB88-vdW and 0.29 (25%) in RPBE. In rev-vdW-DF2, all of them were too strong. RPBE's error is mostly that of NH₃ and two alkanes, which it binds too weakly or not at all. In rev-vdW-DF2, 7 differences between them of over 0.2 eV (0.61 on average) were 25% off, and 100% had the right sign. So rev-vdW-DF2 missed our pass mark (0.2 eV and 25%, with differences under 50% off and 85% right in sign). Trends between faces are barely tested. No measured case had a halogen, a precursor or a large ligand, or was on Mo or a compound.", "Against the 7 densest layers seen in vacuum on Ru and Rh, the mean absolute error was 0.10 of a layer (17% of the mean size) in rev-vdW-DF2, 0.14 (23%) in r²SCAN+rVV10, 0.10 (17%) in optB88-vdW and 0.08 (14%) in RPBE. Ours end where one more molecule binds by under 30 kT, partly at assumed temperatures, and Cl's and Br's were 56% and 31% too dense in rev-vdW-DF2, though slow sticking may limit the measured ones. Against 2 measured falls of binding with coverage on Ru, the mean absolute error was 0.18 eV (41% of the mean size) in rev-vdW-DF2, 0.15 (34%) in r²SCAN+rVV10, 0.18 (40%) in optB88-vdW and 0.07 (16%) in RPBE. So rev-vdW-DF2 met our pass mark (20% in the layers, and 0.2 eV and 50% in the falls). No measured case was of a large ligand, or on Mo or a compound.", "For 42 random fragments and faces, a search twice as long from another seed differed by 0.010 eV a copy on average over 216 counts (4% of their mean change with coverage), and 0.24 at worst, where no atom of the slab had moved by over 0.8 Å. Where one had, it was 0.037 eV a copy on average over 69 counts (11% of their mean change with coverage), and 0.23 at worst.", "In 54 random cases with no spin in the narrower cells, VASP's r²SCAN+rVV10 gave the changes in a copy's mean energy with coverage within 0.011 eV of this program's on average (2.4% of their mean size), and 0.05 eV at worst."], "search": "At each count the learned potential PET-MAD began 48 to 112 relaxations, of ordered and random arrangements and of changes to the lowest. Another learned potential also ranked the lowest, with short anneals. DFT relaxed up to 5 of each count, and a lower one may exist.", "reaction": "CH4(g) + H2O(g) → CH3O* + 1.5 H2(g)", "how_to_read": "A further copy's energy is the mean for those added since the row before. Structures have z from the clean slab's highest atom, and leave out H. Distances between copies leave out H. Only the last listed copy vibrates, with everything else still, and it needn't be a typical one.", "clean_face_in_rev-vdW-DF2": {"sides_Å": [[12.5, 0.0], [-3.12, 9.37]], "repeats_of_its_smallest_cell": 6, "work_function_eV": 4.79, "highest_atoms_Å": "Si 7.82 3.70 -2.17; Si 10.94 0.57 -2.17; Si 1.57 3.70 -2.17; Si 4.69 0.57 -2.17; Si 4.69 6.82 -2.17; Si -1.56 6.82 -2.17; Co 5.61 4.66 -2.16; Co 8.74 1.54 -2.16; Co -0.64 4.66 -2.16; Co 2.48 1.54 -2.16; Co 2.48 7.79 -2.16; Co 8.73 7.79 -2.16; Co 4.73 2.49 -0.87; Co 4.74 8.74 -0.87; Co 10.98 2.49 -0.86; Co -1.52 8.74 -0.87; Co 1.61 5.62 -0.87; Co 7.86 5.61 -0.87; Si 6.86 1.55 -0.64; Si 6.86 7.79 -0.64; Si 0.61 1.55 -0.64; Si 0.61 7.80 -0.64; Si 3.73 4.67 -0.64; Si 9.98 4.67 -0.64; Si 6.35 4.07 0.00; Si 9.47 0.95 0.00; Si 0.10 4.08 0.00; Si 3.22 0.95 0.00; Si 3.22 7.20 0.00; Si 9.47 7.20 0.00; Co 8.46 3.07 -0.07; Co 8.46 9.32 -0.07; Co 2.21 3.08 -0.07; Co 2.21 9.33 -0.07; Co 5.34 6.20 -0.07; Co -0.91 6.20 -0.07"}, "layers": [{"copies": 1, "per_nm²": 0.9, "each_further_copy_eV": {"rev-vdW-DF2": 0.12, "r²SCAN+rVV10": 0.12, "optB88-vdW": 0.03, "RPBE": 0.79, "range": "0.76 eV, 287% of their mean size (0.09 eV without RPBE)", "signs": "too near zero to tell"}, "in_rev-vdW-DF2": {"copies_by_their_bonds": {"O to 1 Co and 1 Si": 1}, "bonds_to_the_slab_Å": {"O–Co": "2.09", "O–Si": "1.74"}, "mean_bader_charge_e": -0.77, "work_function_eV": 4.46, "moment_of_the_cell_μB": 0.2, "largest_move_of_a_slab_atom_Å": 0.13, "the_last_copy's_wavenumbers_cm-1": "103 114 149 247 271 448 986 1126 1145 1409 1427 1428 2874 2979 3031", "structure_Å": "C 8.02 1.17 2.48; O 8.89 1.69 1.47"}}, {"copies": 3, "per_nm²": 2.6, "each_further_copy_eV": {"rev-vdW-DF2": 0.14, "r²SCAN+rVV10": 0.12, "optB88-vdW": 0.04, "RPBE": 0.92, "range": "0.88 eV, 289% of their mean size (0.10 eV without RPBE)", "signs": "agree"}, "mean_of_all_copies_eV": {"rev-vdW-DF2": 0.13, "r²SCAN+rVV10": 0.12, "optB88-vdW": 0.03, "RPBE": 0.88}, "in_rev-vdW-DF2": {"copies_by_their_bonds": {"O to 1 Co and 1 Si": 3}, "bonds_to_the_slab_Å": {"O–Co": "2.13", "O–Si": "1.74"}, "to_the_nearest_other_copy_Å": "3.55 to 3.56", "mean_bader_charge_e": -0.78, "work_function_eV": 4.0, "largest_move_of_a_slab_atom_Å": 0.12, "the_last_copy's_wavenumbers_cm-1": "94 111 143 242 257 448 985 1123 1144 1411 1426 1429 2898 2976 3018", "structure_Å": "C -1.36 4.26 2.47; O -0.47 4.80 1.49; C 1.76 7.39 2.47; O 2.66 7.92 1.49; C 8.01 1.14 2.47; O 8.91 1.67 1.49"}}, {"copies": 6, "per_nm²": 5.1, "each_further_copy_eV": {"rev-vdW-DF2": 0.25, "r²SCAN+rVV10": 0.27, "optB88-vdW": 0.13, "RPBE": 1.02, "range": "0.89 eV, 213% of their mean size (0.14 eV without RPBE)", "signs": "agree"}, "mean_of_all_copies_eV": {"rev-vdW-DF2": 0.19, "r²SCAN+rVV10": 0.19, "optB88-vdW": 0.08, "RPBE": 0.95}, "in_rev-vdW-DF2": {"copies_by_their_bonds": {"O to 1 Co and 1 Si": 6}, "bonds_to_the_slab_Å": {"O–Co": "2.17", "O–Si": "1.74"}, "to_the_nearest_other_copy_Å": "3.53", "mean_bader_charge_e": -0.78, "work_function_eV": 3.66, "largest_move_of_a_slab_atom_Å": 0.11, "the_last_copy's_wavenumbers_cm-1": "93 117 153 233 254 441 992 1122 1144 1409 1424 1428 2887 2960 2999", "structure_Å": "C 7.97 7.38 2.49; O 8.90 7.91 1.53; C 4.84 4.25 2.49; O 5.77 4.78 1.53; C 1.72 7.37 2.48; O 2.65 7.90 1.53; C 7.97 1.13 2.48; O 8.90 1.66 1.53; C -1.41 4.25 2.49; O -0.48 4.78 1.53; C 1.72 1.13 2.49; O 2.65 1.66 1.53"}}, {"copies": 7, "per_nm²": 6.0, "each_further_copy_eV": {"rev-vdW-DF2": 0.92, "r²SCAN+rVV10": 0.99, "optB88-vdW": 0.75, "RPBE": 1.87, "range": "1.12 eV, 99% of their mean size (0.24 eV without RPBE)", "signs": "agree"}, "mean_of_all_copies_eV": {"rev-vdW-DF2": 0.3, "r²SCAN+rVV10": 0.31, "optB88-vdW": 0.18, "RPBE": 1.08}, "in_rev-vdW-DF2": {"copies_by_their_bonds": {"O to 1 Co and 1 Si": 6, "O to 1 Si": 1}, "bonds_to_the_slab_Å": {"O–Co": "2.00 to 2.20", "O–Si": "1.70 to 1.79"}, "to_the_nearest_other_copy_Å": "2.56 to 3.48", "mean_bader_charge_e": -0.78, "work_function_eV": 3.62, "moment_of_the_cell_μB": 0.17, "largest_move_of_a_slab_atom_Å": 0.29, "the_last_copy_is_bonded": "O to 1 Co and 1 Si", "the_last_copy's_wavenumbers_cm-1": "90 113 157 214 267 453 999 1123 1151 1406 1427 1433 2901 2969 2998", "structure_Å": "C -1.47 4.28 2.46; O -0.52 4.77 1.52; C 4.89 4.44 2.54; O 5.81 4.84 1.52; C 1.38 1.44 2.45; O 2.37 1.88 1.52; C 1.93 6.50 2.60; O 3.04 7.07 1.92; C 4.70 0.68 2.70; O 4.18 0.07 1.51; C 7.97 7.40 2.48; O 8.91 7.92 1.54; C 8.14 1.05 2.53; O 8.99 1.65 1.55"}}, {"copies": 8, "per_nm²": 6.8, "mean_of_all_copies_eV": {"rev-vdW-DF2": 0.34, "r²SCAN+rVV10": 0.35, "optB88-vdW": 0.2, "RPBE": 1.15}, "in_rev-vdW-DF2": {"copies_by_their_bonds": {"O to 1 Co and 1 Si": 6, "O to 1 Si": 2}, "bonds_to_the_slab_Å": {"O–Co": "2.06 to 2.19", "O–Si": "1.69 to 1.76"}, "to_the_nearest_other_copy_Å": "2.54 to 3.40", "mean_bader_charge_e": -0.78, "work_function_eV": 3.41, "moment_of_the_cell_μB": 0.57, "largest_move_of_a_slab_atom_Å": 1.01, "the_last_copy_is_bonded": "O to 1 Si", "the_last_copy's_wavenumbers_cm-1": "95 114 134 148 230 485 1043 1131 1150 1419 1439 1442 2898 2946 2990", "structure_Å": "C 8.29 7.83 2.67; O 9.05 8.06 1.48; C 5.38 2.52 2.24; O 5.51 3.27 1.02; C 8.87 4.21 2.68; O 7.90 3.66 1.79; C 1.72 7.48 2.47; O 2.68 7.93 1.51; C 5.06 5.58 2.93; O 6.03 5.71 1.89; C -1.46 10.43 2.44; O -0.55 10.98 1.49; C 0.11 4.42 2.84; O -0.58 4.49 1.59; C 5.23 9.78 2.78; O 6.31 10.20 1.96"}}, {"copies": 9, "per_nm²": 7.7, "mean_of_all_copies_eV": {"rev-vdW-DF2": 0.44, "r²SCAN+rVV10": 0.45, "optB88-vdW": 0.3, "RPBE": 1.29}, "in_rev-vdW-DF2": {"copies_by_their_bonds": {"O to 1 Co and 1 Si": 7, "O to 1 Si": 2}, "bonds_to_the_slab_Å": {"O–Co": "2.00 to 2.18", "O–Si": "1.70 to 1.81"}, "to_the_nearest_other_copy_Å": "2.55 to 3.25", "mean_bader_charge_e": -0.78, "work_function_eV": 3.36, "moment_of_the_cell_μB": 0.85, "largest_move_of_a_slab_atom_Å": 1.05, "the_last_copy_is_bonded": "O to 1 Co and 1 Si", "the_last_copy's_wavenumbers_cm-1": "120 140 212 287 336 464 991 1117 1143 1410 1421 1463 2930 3028 3052", "structure_Å": "C 8.56 7.61 2.82; O 8.85 7.90 1.46; C 8.62 -0.16 2.64; O 9.38 0.83 1.96; C 1.67 3.76 2.67; O 1.09 3.14 1.53; C -1.45 4.72 2.53; O -0.54 5.10 1.50; C -1.27 9.53 2.56; O -0.18 10.09 1.87; C 1.74 7.54 2.49; O 2.69 7.94 1.50; C 5.37 2.53 2.20; O 5.48 3.32 1.01; C 5.05 5.61 2.93; O 6.03 5.74 1.91; C 8.15 3.38 3.19; O 7.98 3.80 1.83"}}, {"copies": 10, "per_nm²": 8.5, "mean_of_all_copies_eV": {"rev-vdW-DF2": 0.46, "r²SCAN+rVV10": 0.48, "optB88-vdW": 0.29, "RPBE": 1.31}, "in_rev-vdW-DF2": {"copies_by_their_bonds": {"O to 1 Co and 1 Si": 6, "O to 1 Si": 4}, "bonds_to_the_slab_Å": {"O–Co": "2.05 to 2.16", "O–Si": "1.69 to 1.76"}, "to_the_nearest_other_copy_Å": "2.53 to 3.18", "mean_bader_charge_e": -0.79, "work_function_eV": 3.32, "moment_of_the_cell_μB": 1.12, "largest_move_of_a_slab_atom_Å": 1.7, "the_last_copy_is_bonded": "O to 1 Si", "the_last_copy's_wavenumbers_cm-1": "107 125 152 160 246 487 1055 1133 1157 1422 1422 1434 2890 2939 2998", "structure_Å": "C 8.17 7.84 2.59; O 9.04 8.04 1.47; C 5.24 2.63 2.22; O 5.49 3.29 0.97; C 8.88 4.13 2.62; O 7.88 3.56 1.77; C 2.39 7.90 2.84; O 2.82 8.09 1.50; C -0.01 2.44 2.61; O -0.17 3.57 1.77; C 5.39 5.64 3.06; O 6.16 5.70 1.86; C -0.71 9.43 2.64; O -0.42 10.47 1.71; C 2.00 4.58 3.87; O 2.14 4.75 2.47; C -0.90 6.07 3.09; O -0.15 6.10 1.87; C 5.15 9.96 2.75; O 6.29 10.21 1.95"}}, {"copies": 12, "per_nm²": 10.2, "mean_of_all_copies_eV": {"rev-vdW-DF2": 0.71, "r²SCAN+rVV10": 0.72, "optB88-vdW": 0.54, "RPBE": 1.66}, "in_rev-vdW-DF2": {"copies_by_their_bonds": {"O to 1 Co and 1 Si": 6, "O to 1 Si": 6}, "bonds_to_the_slab_Å": {"O–Co": "2.00 to 2.21", "O–Si": "1.69 to 1.77"}, "to_the_nearest_other_copy_Å": "2.57 to 2.91", "mean_bader_charge_e": -0.79, "work_function_eV": 3.1, "moment_of_the_cell_μB": 1.59, "largest_move_of_a_slab_atom_Å": 1.33, "the_last_copy_is_bonded": "O to 1 Si", "the_last_copy's_wavenumbers_cm-1": "204 222 257 310 426 538 1020 1138 1152 1412 1438 1470 2895 3001 3111", "structure_Å": "C 9.04 4.40 3.03; O 8.39 4.22 1.78; C 3.32 2.59 3.53; O 3.18 2.48 2.12; C 5.61 5.80 3.22; O 6.24 6.01 1.95; C 7.94 -0.23 2.17; O 8.66 0.10 0.98; C 1.42 8.93 2.91; O 1.68 9.78 1.78; C 10.03 1.56 3.82; O 10.38 1.58 2.45; C 2.35 5.82 2.46; O 3.04 6.87 1.82; C 1.38 0.48 2.10; O 2.33 0.19 1.07; C 0.22 3.57 2.98; O -0.42 3.97 1.78; C 8.02 8.03 2.72; O 8.47 8.06 1.38; C -1.42 6.83 2.63; O -2.04 6.36 1.43; C 6.44 2.71 2.76; O 5.94 3.45 1.65"}}, {"copies": 13, "per_nm²": 11.1, "mean_of_all_copies_eV": {"rev-vdW-DF2": 0.87, "r²SCAN+rVV10": 0.88, "optB88-vdW": 0.7, "RPBE": 1.85}, "in_rev-vdW-DF2": {"copies_by_their_bonds": {"O to 1 Co and 1 Si": 7, "O to 1 Si": 6}, "bonds_to_the_slab_Å": {"O–Co": "2.03 to 2.22", "O–Si": "1.70 to 1.76"}, "to_the_nearest_other_copy_Å": "2.55 to 2.91", "mean_bader_charge_e": -0.8, "work_function_eV": 3.0, "moment_of_the_cell_μB": 3.53, "largest_move_of_a_slab_atom_Å": 1.47, "the_last_copy_is_bonded": "O to 1 Co and 1 Si", "the_last_copy's_wavenumbers_cm-1": "225 295 342 388 416 552 1005 1162 1190 1419 1423 1433 2912 2992 3024", "structure_Å": "C 6.04 2.30 2.09; O 5.71 3.17 0.99; C 11.05 3.87 2.39; O 12.07 3.53 1.48; C -0.38 6.56 3.12; O 0.02 6.13 1.83; C 11.20 0.79 3.19; O 10.82 0.76 1.80; C 5.60 8.27 2.13; O 5.25 9.29 1.18; C 1.80 3.77 3.30; O 2.00 4.22 1.95; C 2.37 7.73 2.68; O 2.70 7.97 1.32; C 3.73 1.08 3.63; O 3.48 1.69 2.39; C 9.01 7.17 3.13; O 9.48 6.74 1.88; C 4.85 5.14 2.82; O 5.82 5.60 1.87; C 7.96 4.32 3.28; O 8.01 4.21 1.86; C 8.17 1.21 4.13; O 8.81 1.75 3.00; C 1.25 0.30 1.93; O 2.25 -0.06 0.99"}}, {"copies": 15, "per_nm²": 12.8, "mean_of_all_copies_eV": {"rev-vdW-DF2": 1.39, "r²SCAN+rVV10": 1.41, "optB88-vdW": 1.22, "RPBE": 2.46}, "in_rev-vdW-DF2": {"copies_by_their_bonds": {"O to 1 Co and 1 Si": 7, "O to 1 Si": 7, "O to 1 Co": 1}, "bonds_to_the_slab_Å": {"O–Co": "1.88 to 2.15", "O–Si": "1.65 to 1.79"}, "to_the_nearest_other_copy_Å": "2.48 to 2.73", "mean_bader_charge_e": -0.78, "work_function_eV": 3.04, "moment_of_the_cell_μB": 5.18, "largest_move_of_a_slab_atom_Å": 1.33, "the_last_copy_is_bonded": "O to 1 Co and 1 Si", "the_last_copy's_wavenumbers_cm-1": "245 296 325 375 519 542 1033 1166 1196 1382 1420 1492 3011 3089 3165", "structure_Å": "C 4.81 4.37 1.74; O 5.46 3.40 0.92; C 6.55 1.43 2.62; O 6.45 0.93 1.29; C -0.34 3.23 2.66; O -0.07 4.26 1.74; C 3.91 1.48 3.82; O 4.08 1.00 2.52; C 7.01 4.50 3.72; O 7.36 4.22 2.40; C -1.96 7.13 3.80; O -2.23 7.44 2.47; C 7.71 6.93 1.91; O 8.60 6.48 0.88; C 9.87 4.67 2.52; O 9.84 4.12 1.21; C 1.64 0.53 2.14; O 2.31 0.31 0.89; C 9.25 1.83 4.13; O 9.34 1.87 2.73; C 11.42 0.21 3.18; O 11.19 0.51 1.79; C 3.82 6.70 3.26; O 3.20 6.64 2.01; C 1.08 7.71 3.45; O 0.49 7.29 2.25; C 2.26 3.94 3.04; O 2.44 3.20 1.87; C 5.29 8.60 2.02; O 5.72 9.35 0.90"}}], "denser_layers": "The search stopped once further copies bound over 3.5 eV more weakly than a lone one on PET-MAD. ", "unevenness": "In rev-vdW-DF2 these counts lie above patches of a thinner and a denser layer: 9 (0.31 eV a cell). Either the copies gather into islands, or the denser layer rebuilds the face, or the cell or the search missed a lower arrangement.", "lower_structures": ["In rev-vdW-DF2, with 10 in the cell, a start in which one of the slab's atoms left its site ended 0.34 eV a cell lower, so that layer is at best metastable.", "In rev-vdW-DF2, with 12 in the cell, a start in which one of the slab's atoms left its site ended 1.28 eV a cell lower, so that layer is at best metastable.", "In rev-vdW-DF2, with 13 in the cell, a start in which one of the slab's atoms left its site ended 0.94 eV a cell lower, so that layer is at best metastable.", "In rev-vdW-DF2, with 15 in the cell, a start in which one of the slab's atoms left its site ended 2.31 eV a cell lower, so that layer is at best metastable."], "whether_the_methods_agree_on_further_copies": {"margin_eV": 0.05, "on_each_member's_sign": {"agree": 2, "disagree": 0, "too_close_to_tell": 2}, "on_each_pair's_order": {"agree": 5, "disagree": 0, "too_close_to_tell": 1}}, "doubts": ["Some of these results are doubtful; see the notes after them."], "notes_on_the_results": {"doubts": ["The layer of 1 has a moment, but r²SCAN+rVV10 would make the whole slab a magnet. So that method ran without spin, and its energy includes rev-vdW-DF2's change with spin, of -0.00 eV.", "The layer of 7 has a moment, but r²SCAN+rVV10 would make the whole slab a magnet. So that method ran without spin, and its energy includes rev-vdW-DF2's change with spin, of -0.01 eV.", "The layer of 8 has a moment, but r²SCAN+rVV10 would make the whole slab a magnet. So that method ran without spin, and its energy includes rev-vdW-DF2's change with spin, of -0.01 eV.", "The layer of 9 has a moment, but r²SCAN+rVV10 would make the whole slab a magnet. So that method ran without spin, and its energy includes rev-vdW-DF2's change with spin, of -0.01 eV.", "The layer of 10 has a moment, but r²SCAN+rVV10 would make the whole slab a magnet. So that method ran without spin, and its energy includes rev-vdW-DF2's change with spin, of -0.05 eV.", "The layer of 12 has a moment, but r²SCAN+rVV10 would make the whole slab a magnet. So that method ran without spin, and its energy includes rev-vdW-DF2's change with spin, of -0.02 eV.", "The layer of 13 has a moment, but r²SCAN+rVV10 would make the whole slab a magnet. So that method ran without spin, and its energy includes rev-vdW-DF2's change with spin, of -0.06 eV.", "The layer of 15 has a moment, but r²SCAN+rVV10 would make the whole slab a magnet. So that method ran without spin, and its energy includes rev-vdW-DF2's change with spin, of -0.26 eV.", "With 8, 9, 10, 12, 13, 15 in the cell, atoms of the slab move by up to 1.7 Å, which the listed structures don't show. So those energies include a lifting of atoms or a rebuilding of the face, which wasn't searched for itself. They can lie several eV a cell above the lowest, so no further copy's energy is listed between such a row and the next."]}, "run_times": ["a search for a fragment's layers with the learned potential PET-MAD (176 atoms): 8,096 s on 16 vCPUs (AMD EPYC).", "anneals by molecular dynamics, and relaxations with a learned potential, and not DFT, 10 runs (101 to 171 atoms): 84 to 126 s each on one shared H100.", "relaxations with a learned potential, and not DFT, 10 runs (101 to 171 atoms): 1 to 4 s each on one shared H100.", "rev-vdW-DF2 relaxation of a slab in our DFT code, 42 runs (96 to 171 atoms): 26 to 727 s each on 16 vCPUs (AMD EPYC, Intel Xeon).", "rev-vdW-DF2 single point on a slab in our DFT code, with a search for lower electronic states, 20 runs (96 to 171 atoms): 18 to 3,042 s each on 16 vCPUs (AMD EPYC).", "r²SCAN+rVV10 single point on a slab in our DFT code, with a search for lower electronic states, 11 runs (96 to 171 atoms): 154 to 340 s each on 16 vCPUs (AMD EPYC).", "optB88-vdW single point on a slab in our DFT code, with a search for lower electronic states, 8 runs (101 to 171 atoms): 484 to 1,148 s each on 32 vCPUs (AMD EPYC).", "RPBE single point on a slab in our DFT code, with a search for lower electronic states, 8 runs (101 to 171 atoms): 530 to 865 s each on 32 vCPUs (AMD EPYC).", "optB88-vdW single point on a slab in our DFT code, with a search for lower electronic states, 3 runs (96 to 126 atoms): 42 to 74 s each on 16 vCPUs (AMD EPYC).", "RPBE single point on a slab in our DFT code, with a search for lower electronic states, 3 runs (96 to 126 atoms): 36 to 69 s each on 16 vCPUs (AMD EPYC).", "rev-vdW-DF2 force constants of an adsorbate by finite differences in our DFT code, 10 runs (101 to 171 atoms): 511 to 1,647 s each on 16 vCPUs (AMD EPYC).", "rev-vdW-DF2 single point on a slab in our DFT code, with a search for lower electronic states (171 atoms): 944 s on 32 vCPUs (AMD EPYC)."]}